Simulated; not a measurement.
{"formula": "CuSe6Cl2", "space_group": "P-1", "property": "magnetic ground state among collinear orders", "method": {"name": "r²SCAN+rVV10", "program": "dft", "known_error": "On insulators without a U in our tests, it told rightly whether a magnet has a net moment or is an antiferromagnet in 124 of 135, missed measured ordered moments by 0.4 μB on average, and gave an order to 9 of 22 that really have none. Its competing phases and elements may have used any of our builds. Put on one zero, their energies agreed within 0.13 meV per atom in nine of ten, but about one magnetic run in fifty ended in another state."}, "notes": ["The moments are spins alone, and a site's is that within a sphere whose radius is about 0.4 of its atom's shortest bond.", "A label such as Se2 counts that element's sites, in the structure's order.", "r²SCAN binds monovalent Cu in halides too weakly against divalent Cu and the metal, by 0.3 to 0.5 eV for each Cu atom in our tests against measurement. So it makes the real CuCl, CuBr and CuI unstable, and halides with less Cu too stable.", "Without a U, the gap in r²SCAN+rVV10 of a compound with moments on an open d shell can be several times too narrow."], "caution": "Some of these results are doubtful; see the notes after them.", "structure": {"cell": {"a": 4.102, "b": 7.599, "c": 7.828, "alpha": 68.15, "beta": 87.21, "gamma": 82.31}, "sites": [["Cu", "1a", 0, 0, 0], ["Se", "2i", 0.0687, 0.5215, 0.7688], ["Se", "2i", 0.1589, 0.726, 0.284], ["Se", "2i", 0.1753, 0.2194, 0.4795], ["Cl", "2i", 0.4068, 0.8629, 0.8691]], "relaxed_in": "r²SCAN+rVV10", "starting_structure": "a calculated one, made by putting other elements into a structure from the Materials Project or the Crystallography Open Database and relaxing it with the learned potential PET-OMat"}, "values": {"magnetic_order": "antiferromagnetic", "kind_of_order_is_decided_in_this_method": true, "net_moment_μB_per_formula_unit": 0.0, "site_moments_μB": {"Cu": [0.43, -0.43], "Se2": [0.08, -0.08], "Cl": [0.07, -0.07]}, "list_of_orders": [{"order": "the ground state's order (spins opposed in none of the Cu–Cu pairs at 4.10 Å, all at 7.61 Å and none at 7.83 Å)", "energy_meV_per_magnetic_atom": -9.3}, {"order": "spins opposed in all of the Cu–Cu pairs at 4.10 Å, none at 7.61 Å and all at 7.83 Å", "energy_meV_per_magnetic_atom": -8.0}, {"order": "spins opposed in all of the Cu–Cu pairs at 4.10 Å, all at 7.61 Å and none at 7.83 Å", "energy_meV_per_magnetic_atom": -5.2}, {"order": "spins opposed in none of the Cu–Cu pairs at 4.10 Å, none at 7.61 Å and all at 7.83 Å", "energy_meV_per_magnetic_atom": -5.0}, {"order": "parallel spins", "energy_meV_per_magnetic_atom": 0}]}, "ground_state": {"method": "r²SCAN+rVV10", "program": "dft", "energy_above_hull_meV_per_atom": 29}, "notes_on_the_results": {"notes": ["By their coarse meshes of k-points, the list's energies can be several meV off.", "The crystal's relaxation moved far from the starting structure.", "Spins are parallel out to 4.10 Å, and opposed in all of the Cu–Cu pairs at 7.60 Å and in none at 7.83 Å. The spins form alternating (010) layers, 7.0 Å apart.", "This is the lowest state found from 13 collinear starts. The list's distances and energies, per Cu, are from rougher runs with fewer k-points, on the structure relaxed from parallel spins. With the two compared states relaxed and with the full k-points, this state lies 9.6 meV per Cu below parallel spins. The list leaves out further states, from −4.1 up."]}}